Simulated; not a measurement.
{"material": "amorphous Ga₀.₇Ta₀.₃O₁.₈ on GaN", "family": "amorphous insulators on GaN and silicon carbide", "design": {"channel": "GaN", "host": "Ga", "guest": "Ta", "share": 0.3, "nitrogen": 0}, "what": "one periodic stack of amorphous Ga₀.₇Ta₀.₃O₁.₈ and GaN(0001), with two interfaces", "formula": "Ga148Ta12H18N120O81", "method": "Quenched from the melt with the learned potential PET-MAD, and partly relaxed in r²SCAN with the channel's inner planes held. The barriers use this stack's line-up, HSE06 edges for the channel, and dielectric-dependent PBE0 edges for the vibrating glass. The channel is two mirrored halves, whose backs are capped with hydrogen and face each other across a gap.", "check_against_measurements": {"summary": "Barriers for holes were compared with 18 photoemission values from three groups, mostly of simple oxides on GaN. A change of insulator within one group's values was 0.63 eV off, against 1.03 eV for predicting no change, but among the metal oxides alone it was hardly better than predicting no change. Barriers for electrons failed the same check (1.6 eV off, no better than no change), and oxynitrides, the interface's own dipole and the other properties are unchecked.", "properties": {"barrier for holes": {"bar": "missed, with an error in a change of 0.63 eV, where 0.5 was allowed and predicting no change gives 1.03", "least_change_taken_as_resolved": "0.65 eV"}}, "failed": {"barrier for electrons": "an error in a change of 1.63 eV, against a bar of 0.50 and 1.60 for predicting no change"}}, "caveats": ["The hybrid's gaps of these glasses can miss those of real films by about 2 eV either way. Silica's is 9.9 eV against a measured 8.9 (Afanas'ev and Stesmans, 2000), and MgO's barriers on GaN are 2.3 eV for holes and 0.1 for electrons, against a measured 1.2 and 2.8 (Supardan and colleagues, 2019)."], "caution": "Some of these results are doubtful; see the notes after them.", "against_photoemission": "This very pair wasn't compared. In the check's Ga₂O₃ on GaN, the insulator's conduction edge over the channel's valence edge is 0.38 eV below one group's measured value, and the barrier for holes is within 0.1 eV of one group's measured value. This design may miss by another amount.", "quench_ps": 13.8, "barriers_ev": {"electrons": 1.086, "holes": 1.41}, "r2scan_gap_at_one_k_point_ev": 1.83, "largest_force_left_ev_angstrom": 0.105, "structure_from_learned_potential": {"lattice_angstrom": [[9.567, 5.524, 0.0], [-9.567, 5.524, 0.0], [0.0, 0.0, 46.118]], "sites_fractional": [["Ga", 0.9995, 0.5029, 0.6063], ["Ga", 0.1653, 0.8329, 0.6068], ["Ga", 0.9999, 0.9979, 0.609], ["Ga", 0.1624, 0.3312, 0.6071], ["Ga", 0.3314, 0.6648, 0.6078], ["Ga", 0.3326, 0.1647, 0.6091], ["Ga", 0.4973, 0.5009, 0.6088], ["Ga", 0.6712, 0.8366, 0.6058], ["Ga", 0.5026, 0.0016, 0.6082], ["Ga", 0.6703, 0.3301, 0.6078], ["Ga", 0.8251, 0.6623, 0.6073], ["Ga", 0.838, 0.1667, 0.6082], ["N", 0.168, 0.6682, 0.5936], ["N", 0.3342, 0.9996, 0.5943], ["N", 0.1669, 0.1652, 0.5949], ["N", 0.33, 0.4976, 0.5944], ["N", 0.4993, 0.8324, 0.5952], ["N", 0.5009, 0.3331, 0.5963], ["N", 0.6613, 0.6641, 0.593], ["N", 0.8394, 0.0035, 0.5932], ["N", 0.6699, 0.1644, 0.5938], ["N", 0.8315, 0.4993, 0.5933], ["N", 0.9958, 0.8298, 0.5947], ["N", 0.9985, 0.3357, 0.5938], ["Ga", 0.1671, 0.667, 0.5516], ["Ga", 0.3339, 0.0003, 0.5521], ["Ga", 0.1667, 0.166, 0.5523], ["Ga", 0.3331, 0.4997, 0.552], ["Ga", 0.4998, 0.8335, 0.5522], ["Ga", 0.5002, 0.3335, 0.5529], ["Ga", 0.6659, 0.6658, 0.5515], ["Ga", 0.8348, 0.001, 0.5516], ["Ga", 0.6674, 0.1664, 0.5519], ["Ga", 0.8328, 0.4998, 0.5516], ["Ga", 0.999, 0.833, 0.5522], ["Ga", 0.9994, 0.3333, 0.5517], ["N", 0.0, 0.5, 0.5382], ["N", 0.1667, 0.8333, 0.5382], ["N", 0.0, 0.0, 0.5382], ["N", 0.1667, 0.3333, 0.5382], ["N", 0.3333, 0.6667, 0.5382], ["N", 0.3333, 0.1667, 0.5382], ["N", 0.5, 0.5, 0.5382], ["N", 0.6667, 0.8333, 0.5382], ["N", 0.5, 0.0, 0.5382], ["N", 0.6667, 0.3333, 0.5382], ["N", 0.8333, 0.6667, 0.5382], ["N", 0.8333, 0.1667, 0.5382], ["Ga", 0.0, 0.5, 0.4958], ["Ga", 0.1667, 0.8333, 0.4958], ["Ga", 0.0, 0.0, 0.4958], ["Ga", 0.1667, 0.3333, 0.4958], ["Ga", 0.3333, 0.6667, 0.4958], ["Ga", 0.3333, 0.1667, 0.4958], ["Ga", 0.5, 0.5, 0.4958], ["Ga", 0.6667, 0.8333, 0.4958], ["Ga", 0.5, 0.0, 0.4958], ["Ga", 0.6667, 0.3333, 0.4958], ["Ga", 0.8333, 0.6667, 0.4958], ["Ga", 0.8333, 0.1667, 0.4958], ["N", 0.1667, 0.6667, 0.4819], ["N", 0.3333, 1.0, 0.4819], ["N", 0.1667, 0.1667, 0.4819], ["N", 0.3333, 0.5, 0.4819], ["N", 0.5, 0.8333, 0.4819], ["N", 0.5, 0.3333, 0.4819], ["N", 0.6667, 0.6667, 0.4819], ["N", 0.8333, 1.0, 0.4819], ["N", 0.6667, 0.1667, 0.4819], ["N", 0.8333, 0.5, 0.4819], ["N", 0.0, 0.8333, 0.4819], ["N", 1.0, 0.3333, 0.4819], ["Ga", 0.1667, 0.6667, 0.4394], ["Ga", 0.3333, 1.0, 0.4394], ["Ga", 0.1667, 0.1667, 0.4394], ["Ga", 0.3333, 0.5, 0.4394], ["Ga", 0.5, 0.8333, 0.4394], ["Ga", 0.5, 0.3333, 0.4394], ["Ga", 0.6667, 0.6667, 0.4394], ["Ga", 0.8333, 1.0, 0.4394], ["Ga", 0.6667, 0.1667, 0.4394], ["Ga", 0.8333, 0.5, 0.4394], ["Ga", 0.0, 0.8333, 0.4394], ["Ga", 1.0, 0.3333, 0.4394], ["N", 0.0, 0.5, 0.4256], ["N", 0.1667, 0.8333, 0.4256], ["N", 0.0, 0.0, 0.4256], ["N", 0.1667, 0.3333, 0.4256], ["N", 0.3333, 0.6667, 0.4256], ["N", 0.3333, 0.1667, 0.4256], ["N", 0.5, 0.5, 0.4256], ["N", 0.6667, 0.8333, 0.4256], ["N", 0.5, 0.0, 0.4256], ["N", 0.6667, 0.3333, 0.4256], ["N", 0.8333, 0.6667, 0.4256], ["N", 0.8333, 0.1667, 0.4256], ["Ga", 0.0, 0.5, 0.3831], ["Ga", 0.1667, 0.8333, 0.3831], ["Ga", 0.0, 0.0, 0.3831], ["Ga", 0.1667, 0.3333, 0.3831], ["Ga", 0.3333, 0.6667, 0.3831], ["Ga", 0.3333, 0.1667, 0.3831], ["Ga", 0.5, 0.5, 0.3831], ["Ga", 0.6667, 0.8333, 0.3831], ["Ga", 0.5, 0.0, 0.3831], ["Ga", 0.6667, 0.3333, 0.3831], ["Ga", 0.8333, 0.6667, 0.3831], ["Ga", 0.8333, 0.1667, 0.3831], ["N", 0.1667, 0.6667, 0.3692], ["N", 0.3333, 1.0, 0.3692], ["N", 0.1667, 0.1667, 0.3692], ["N", 0.3333, 0.5, 0.3692], ["N", 0.5, 0.8333, 0.3692], ["N", 0.5, 0.3333, 0.3692], ["N", 0.6667, 0.6667, 0.3692], ["N", 0.8333, 1.0, 0.3692], ["N", 0.6667, 0.1667, 0.3692], ["N", 0.8333, 0.5, 0.3692], ["N", 0.0, 0.8333, 0.3692], ["N", 1.0, 0.3333, 0.3692], ["H", 0.3333, 1.0, 0.3471], ["H", 0.1667, 0.1667, 0.3471], ["H", 0.3333, 0.5, 0.3471], ["H", 0.5, 0.8333, 0.3471], ["H", 0.6667, 0.6667, 0.3471], ["H", 0.6667, 0.1667, 0.3471], ["H", 0.8333, 0.5, 0.3471], ["H", 0.0, 0.8333, 0.3471], ["H", 1.0, 0.3333, 0.3471], ["Ga", 0.001, 0.498, 0.9993], ["Ga", 0.1669, 0.8317, 0.0017], ["Ga", 0.0007, 0.0013, 0.0015], ["Ga", 0.1668, 0.3363, 0.0021], ["Ga", 0.3364, 0.6702, 0.0002], ["Ga", 0.3322, 0.1679, 0.9968], ["Ga", 0.5028, 0.4982, 0.9978], ["Ga", 0.6647, 0.8297, 0.001], ["Ga", 0.5026, 0.9996, 0.0004], ["Ga", 0.6638, 0.3305, 0.9978], ["Ga", 0.8335, 0.6671, 0.0007], ["Ga", 0.8357, 0.1705, 0.9994], ["N", 0.1661, 0.6642, 0.0143], ["N", 0.3348, 0.0013, 0.0125], ["N", 0.1675, 0.168, 0.0144], ["N", 0.3372, 0.5028, 0.013], ["N", 0.501, 0.8343, 0.0149], ["N", 0.4988, 0.3298, 0.0129], ["N", 0.6675, 0.665, 0.0147], ["N", 0.8321, 0.0008, 0.013], ["N", 0.6679, 0.1672, 0.0139], ["N", 0.8328, 0.4979, 0.0121], ["N", 0.0004, 0.8339, 0.0147], ["N", 0.9992, 0.3341, 0.0149], ["Ga", 0.1666, 0.6657, 0.0563], ["Ga", 0.3341, 0.0013, 0.0556], ["Ga", 0.1677, 0.1668, 0.0563], ["Ga", 0.335, 0.501, 0.0557], ["Ga", 0.5, 0.8335, 0.0566], ["Ga", 0.4998, 0.3327, 0.0552], ["Ga", 0.6663, 0.6659, 0.0563], ["Ga", 0.833, 0.0004, 0.0559], ["Ga", 0.6671, 0.1672, 0.0559], ["Ga", 0.833, 0.499, 0.0554], ["Ga", 0.9998, 0.8332, 0.0567], ["Ga", 0.9996, 0.3334, 0.0566], ["N", 0.0, 0.5, 0.0702], ["N", 0.1667, 0.8333, 0.0702], ["N", 0.0, 0.0, 0.0702], ["N", 0.1667, 0.3333, 0.0702], ["N", 0.3333, 0.6667, 0.0702], ["N", 0.3333, 0.1667, 0.0702], ["N", 0.5, 0.5, 0.0702], ["N", 0.6667, 0.8333, 0.0702], ["N", 0.5, 0.0, 0.0702], ["N", 0.6667, 0.3333, 0.0702], ["N", 0.8333, 0.6667, 0.0702], ["N", 0.8333, 0.1667, 0.0702], ["Ga", 0.0, 0.5, 0.1126], ["Ga", 0.1667, 0.8333, 0.1126], ["Ga", 0.0, 0.0, 0.1126], ["Ga", 0.1667, 0.3333, 0.1126], ["Ga", 0.3333, 0.6667, 0.1126], ["Ga", 0.3333, 0.1667, 0.1126], ["Ga", 0.5, 0.5, 0.1126], ["Ga", 0.6667, 0.8333, 0.1126], ["Ga", 0.5, 0.0, 0.1126], ["Ga", 0.6667, 0.3333, 0.1126], ["Ga", 0.8333, 0.6667, 0.1126], ["Ga", 0.8333, 0.1667, 0.1126], ["N", 0.1667, 0.6667, 0.1265], ["N", 0.3333, 1.0, 0.1265], ["N", 0.1667, 0.1667, 0.1265], ["N", 0.3333, 0.5, 0.1265], ["N", 0.5, 0.8333, 0.1265], ["N", 0.5, 0.3333, 0.1265], ["N", 0.6667, 0.6667, 0.1265], ["N", 0.8333, 1.0, 0.1265], ["N", 0.6667, 0.1667, 0.1265], ["N", 0.8333, 0.5, 0.1265], ["N", 0.0, 0.8333, 0.1265], ["N", 1.0, 0.3333, 0.1265], ["Ga", 0.1667, 0.6667, 0.1689], ["Ga", 0.3333, 1.0, 0.1689], ["Ga", 0.1667, 0.1667, 0.1689], ["Ga", 0.3333, 0.5, 0.1689], ["Ga", 0.5, 0.8333, 0.1689], ["Ga", 0.5, 0.3333, 0.1689], ["Ga", 0.6667, 0.6667, 0.1689], ["Ga", 0.8333, 1.0, 0.1689], ["Ga", 0.6667, 0.1667, 0.1689], ["Ga", 0.8333, 0.5, 0.1689], ["Ga", 0.0, 0.8333, 0.1689], ["Ga", 1.0, 0.3333, 0.1689], ["N", 0.0, 0.5, 0.1828], ["N", 0.1667, 0.8333, 0.1828], ["N", 0.0, 0.0, 0.1828], ["N", 0.1667, 0.3333, 0.1828], ["N", 0.3333, 0.6667, 0.1828], ["N", 0.3333, 0.1667, 0.1828], ["N", 0.5, 0.5, 0.1828], ["N", 0.6667, 0.8333, 0.1828], ["N", 0.5, 0.0, 0.1828], ["N", 0.6667, 0.3333, 0.1828], ["N", 0.8333, 0.6667, 0.1828], ["N", 0.8333, 0.1667, 0.1828], ["Ga", 0.0, 0.5, 0.2253], ["Ga", 0.1667, 0.8333, 0.2253], ["Ga", 0.0, 0.0, 0.2253], ["Ga", 0.1667, 0.3333, 0.2253], ["Ga", 0.3333, 0.6667, 0.2253], ["Ga", 0.3333, 0.1667, 0.2253], ["Ga", 0.5, 0.5, 0.2253], ["Ga", 0.6667, 0.8333, 0.2253], ["Ga", 0.5, 0.0, 0.2253], ["Ga", 0.6667, 0.3333, 0.2253], ["Ga", 0.8333, 0.6667, 0.2253], ["Ga", 0.8333, 0.1667, 0.2253], ["N", 0.1667, 0.6667, 0.2391], ["N", 0.3333, 1.0, 0.2391], ["N", 0.1667, 0.1667, 0.2391], ["N", 0.3333, 0.5, 0.2391], ["N", 0.5, 0.8333, 0.2391], ["N", 0.5, 0.3333, 0.2391], ["N", 0.6667, 0.6667, 0.2391], ["N", 0.8333, 1.0, 0.2391], ["N", 0.6667, 0.1667, 0.2391], ["N", 0.8333, 0.5, 0.2391], ["N", 0.0, 0.8333, 0.2391], ["N", 1.0, 0.3333, 0.2391], ["H", 0.3333, 1.0, 0.2613], ["H", 0.1667, 0.1667, 0.2613], ["H", 0.3333, 0.5, 0.2613], ["H", 0.5, 0.8333, 0.2613], ["H", 0.6667, 0.6667, 0.2613], ["H", 0.6667, 0.1667, 0.2613], ["H", 0.8333, 0.5, 0.2613], ["H", 0.0, 0.8333, 0.2613], ["H", 1.0, 0.3333, 0.2613], ["O", 0.164, 0.8311, 0.6473], ["Ta", 0.5986, 0.8665, 0.7224], ["O", 0.535, 0.1217, 0.9052], ["O", 0.2946, 0.1422, 0.8004], ["O", 0.4756, 0.7372, 0.8047], ["O", 0.8234, 0.3437, 0.8361], ["O", 0.9088, 0.746, 0.8595], ["O", 0.0653, 0.8891, 0.7053], ["O", 0.3064, 0.0062, 0.6948], ["O", 0.3237, 0.433, 0.803], ["O", 0.0113, 0.1127, 0.7875], ["O", 0.0286, 0.5457, 0.7535], ["O", 0.8647, 0.9859, 0.8699], ["Ga", 0.518, 0.8293, 0.9397], ["O", 0.7953, 0.7955, 0.6922], ["Ta", 0.5794, 0.8442, 0.8366], ["O", 0.4337, 0.1289, 0.7459], ["O", 0.1339, 0.3242, 0.6462], ["Ga", 0.2294, 0.9764, 0.7314], ["O", 0.7116, 0.9926, 0.6906], ["O", 0.1421, 0.3203, 0.9625], ["Ta", 0.0139, 0.329, 0.9319], ["O", 0.6726, 0.9841, 0.9198], ["O", 0.5332, 0.9969, 0.9603], ["Ga", 0.6499, 0.3105, 0.831], ["Ga", 0.8263, 0.4922, 0.6624], ["Ga", 0.7069, 0.1419, 0.6692], ["O", 0.2798, 0.5242, 0.8587], ["O", 0.7069, 0.3198, 0.647], ["O", 0.444, 0.4224, 0.7559], ["O", 0.1897, 0.1143, 0.7444], ["Ga", 0.171, 0.6692, 0.9439], ["Ga", 0.665, 0.6544, 0.944], ["O", 0.8494, 0.2046, 0.9595], ["Ga", 0.7725, 0.7868, 0.7693], ["O", 0.0305, 0.4975, 0.9589], ["O", 0.6052, 0.185, 0.6952], ["Ta", 0.4234, 0.2562, 0.7723], ["O", 0.5973, 0.736, 0.7508], ["Ga", 0.8546, 0.972, 0.6717], ["O", 0.5792, 0.3074, 0.793], ["Ga", 0.0034, 0.6858, 0.772], ["O", 0.0456, 0.3002, 0.7454], ["Ga", 0.2418, 0.6996, 0.7354], ["O", 0.4832, 0.1571, 0.8441], ["O", 0.8504, 0.9465, 0.7434], ["Ta", 0.7729, 0.6618, 0.8289], ["Ga", 0.0988, 0.796, 0.8788], ["O", 0.3077, 0.1658, 0.9576], ["Ga", 0.8976, 0.7362, 0.7117], ["O", 0.8391, 0.6926, 0.9604], ["Ga", 0.8526, 0.83, 0.889], ["O", 0.488, 0.532, 0.6484], ["O", 0.6999, 0.7114, 0.9073], ["Ga", 0.9814, 0.5097, 0.8315], ["O", 0.5299, 0.4968, 0.9594], ["O", 0.8551, 0.1518, 0.6485], ["O", 0.135, 0.4916, 0.91], ["O", 0.6429, 0.0241, 0.7449], ["Ga", 0.1531, 0.9714, 0.6694], ["O", 0.005, 0.1267, 0.6989], ["O", 0.2893, 0.2775, 0.8531], ["O", 0.5307, 0.6976, 0.6916], ["Ta", 0.4515, 0.5779, 0.7801], ["Ga", 0.11, 0.4472, 0.7716], ["O", 0.9264, 0.6239, 0.8079], ["Ga", 0.1603, 0.6782, 0.6649], ["O", 0.9188, 0.3453, 0.6924], ["O", 0.066, 0.2052, 0.9154], ["O", 0.322, 0.1392, 0.6491], ["O", 0.2369, 0.4378, 0.6969], ["O", 0.2912, 0.586, 0.7582], ["Ga", 0.8972, 0.4433, 0.7237], ["O", 0.6683, 0.4812, 0.8407], ["O", 0.8388, 0.2449, 0.9067], ["Ta", 0.6598, 0.1546, 0.9354], ["O", 0.1977, 0.7535, 0.9077], ["Ga", 0.464, 0.0155, 0.8717], ["O", 0.1344, 0.8013, 0.962], ["O", 0.8528, 0.5565, 0.6999], ["O", 0.012, 0.9991, 0.9608], ["O", 0.1384, 0.6357, 0.7022], ["Ta", 0.9374, 0.0406, 0.8263], ["Ga", 0.2006, 0.3773, 0.8348], ["Ta", 0.063, 0.3054, 0.6832], ["O", 0.0235, 0.2231, 0.8383], ["O", 0.3393, 0.7114, 0.961], ["O", 0.7399, 0.9755, 0.8158], ["Ga", 0.1581, 0.1714, 0.9454], ["O", 0.7512, 0.3367, 0.7459], ["Ga", 0.6579, 0.6813, 0.6652], ["O", 0.1821, 0.818, 0.7548], ["Ta", 0.2812, 0.1187, 0.8416], ["O", 0.0842, 0.0057, 0.8375], ["O", 0.8716, 0.8412, 0.8038], ["Ta", 0.0197, 0.1157, 0.7476], ["Ta", 0.2743, 0.651, 0.8834], ["O", 0.8725, 0.7076, 0.7511], ["O", 0.7733, 0.6139, 0.646], ["O", 0.0126, 0.9911, 0.6496], ["Ga", 0.373, 0.5699, 0.6736], ["O", 0.6579, 0.2922, 0.9585], ["O", 0.0188, 0.8646, 0.9071], ["Ga", 0.4503, 0.1141, 0.6712], ["O", 0.0992, 0.4644, 0.8101], ["O", 0.6342, 0.7924, 0.962], ["Ga", 0.6167, 0.1679, 0.7358], ["O", 0.6556, 0.7336, 0.8471], ["O", 0.5296, 0.0334, 0.6478], ["Ga", 0.7758, 0.0716, 0.8874], ["O", 0.4265, 0.7156, 0.9079], ["O", 0.0999, 0.6428, 0.8589], ["O", 0.2646, 0.9672, 0.8681], ["O", 0.7169, 0.844, 0.6436], ["O", 0.636, 0.0241, 0.8601], ["O", 0.4035, 0.8203, 0.8572], ["O", 0.6383, 0.6196, 0.7935], ["Ga", 0.0051, 0.8398, 0.9465], ["O", 0.4156, 0.8232, 0.7201], ["O", 0.9991, 0.5377, 0.6459], ["O", 0.3004, 0.6512, 0.6482]]}, "structure_after_r2scan": {"lattice_angstrom": [[9.567, 5.524, 0.0], [-9.567, 5.524, 0.0], [0.0, 0.0, 46.118]], "sites_fractional": [["Ga", 0.0011, 0.5038, 0.6067], ["Ga", 0.1669, 0.8339, 0.6071], ["Ga", 0.0013, 0.9987, 0.6095], ["Ga", 0.1646, 0.332, 0.6067], ["Ga", 0.333, 0.6657, 0.6081], ["Ga", 0.3338, 0.1653, 0.6095], ["Ga", 0.4986, 0.5012, 0.6089], ["Ga", 0.6728, 0.8373, 0.6063], ["Ga", 0.5044, 0.0026, 0.6087], ["Ga", 0.6721, 0.3307, 0.6083], ["Ga", 0.8269, 0.6633, 0.6078], ["Ga", 0.8403, 0.1684, 0.6086], ["N", 0.1695, 0.6691, 0.5938], ["N", 0.336, 0.0004, 0.5946], ["N", 0.168, 0.1653, 0.5949], ["N", 0.3323, 0.4992, 0.5943], ["N", 0.501, 0.8335, 0.5954], ["N", 0.5025, 0.3336, 0.5965], ["N", 0.6633, 0.6651, 0.5934], ["N", 0.8407, 0.0045, 0.5938], ["N", 0.672, 0.1654, 0.5941], ["N", 0.8331, 0.5005, 0.5937], ["N", 0.9973, 0.8308, 0.595], ["N", 0.0001, 0.3367, 0.5939], ["Ga", 0.1672, 0.6671, 0.5517], ["Ga", 0.3342, 0.0004, 0.5523], ["Ga", 0.1668, 0.1659, 0.5524], ["Ga", 0.3335, 0.5001, 0.552], ["Ga", 0.4999, 0.8336, 0.5524], ["Ga", 0.5004, 0.3335, 0.553], ["Ga", 0.6661, 0.666, 0.5517], ["Ga", 0.8351, 0.0013, 0.5519], ["Ga", 0.6677, 0.1665, 0.5521], ["Ga", 0.8331, 0.5001, 0.5518], ["Ga", 0.9991, 0.833, 0.5523], ["Ga", 0.9993, 0.3335, 0.5518], ["N", 0.0, 0.5, 0.5382], ["N", 0.1667, 0.8333, 0.5382], ["N", 0.0, 0.0, 0.5382], ["N", 0.1667, 0.3333, 0.5382], ["N", 0.3333, 0.6667, 0.5382], ["N", 0.3333, 0.1667, 0.5382], ["N", 0.5, 0.5, 0.5382], ["N", 0.6667, 0.8333, 0.5382], ["N", 0.5, 0.0, 0.5382], ["N", 0.6667, 0.3333, 0.5382], ["N", 0.8333, 0.6667, 0.5382], ["N", 0.8333, 0.1667, 0.5382], ["Ga", 0.0, 0.5, 0.4958], ["Ga", 0.1667, 0.8333, 0.4958], ["Ga", 0.0, 0.0, 0.4958], ["Ga", 0.1667, 0.3333, 0.4958], ["Ga", 0.3333, 0.6667, 0.4958], ["Ga", 0.3333, 0.1667, 0.4958], ["Ga", 0.5, 0.5, 0.4958], ["Ga", 0.6667, 0.8333, 0.4958], ["Ga", 0.5, 0.0, 0.4958], ["Ga", 0.6667, 0.3333, 0.4958], ["Ga", 0.8333, 0.6667, 0.4958], ["Ga", 0.8333, 0.1667, 0.4958], ["N", 0.1667, 0.6667, 0.4819], ["N", 0.3333, 1.0, 0.4819], ["N", 0.1667, 0.1667, 0.4819], ["N", 0.3333, 0.5, 0.4819], ["N", 0.5, 0.8333, 0.4819], ["N", 0.5, 0.3333, 0.4819], ["N", 0.6667, 0.6667, 0.4819], ["N", 0.8333, 1.0, 0.4819], ["N", 0.6667, 0.1667, 0.4819], ["N", 0.8333, 0.5, 0.4819], ["N", 0.0, 0.8333, 0.4819], ["N", 1.0, 0.3333, 0.4819], ["Ga", 0.1667, 0.6667, 0.4394], ["Ga", 0.3333, 1.0, 0.4394], ["Ga", 0.1667, 0.1667, 0.4394], ["Ga", 0.3333, 0.5, 0.4394], ["Ga", 0.5, 0.8333, 0.4394], ["Ga", 0.5, 0.3333, 0.4394], ["Ga", 0.6667, 0.6667, 0.4394], ["Ga", 0.8333, 1.0, 0.4394], ["Ga", 0.6667, 0.1667, 0.4394], ["Ga", 0.8333, 0.5, 0.4394], ["Ga", 0.0, 0.8333, 0.4394], ["Ga", 1.0, 0.3333, 0.4394], ["N", 0.0, 0.5, 0.4256], ["N", 0.1667, 0.8333, 0.4256], ["N", 0.0, 0.0, 0.4256], ["N", 0.1667, 0.3333, 0.4256], ["N", 0.3333, 0.6667, 0.4256], ["N", 0.3333, 0.1667, 0.4256], ["N", 0.5, 0.5, 0.4256], ["N", 0.6667, 0.8333, 0.4256], ["N", 0.5, 0.0, 0.4256], ["N", 0.6667, 0.3333, 0.4256], ["N", 0.8333, 0.6667, 0.4256], ["N", 0.8333, 0.1667, 0.4256], ["Ga", 0.0, 0.5, 0.3831], ["Ga", 0.1667, 0.8333, 0.3831], ["Ga", 0.0, 0.0, 0.3831], ["Ga", 0.1667, 0.3333, 0.3831], ["Ga", 0.3333, 0.6667, 0.3831], ["Ga", 0.3333, 0.1667, 0.3831], ["Ga", 0.5, 0.5, 0.3831], ["Ga", 0.6667, 0.8333, 0.3831], ["Ga", 0.5, 0.0, 0.3831], ["Ga", 0.6667, 0.3333, 0.3831], ["Ga", 0.8333, 0.6667, 0.3831], ["Ga", 0.8333, 0.1667, 0.3831], ["N", 0.1667, 0.6667, 0.3692], ["N", 0.3333, 1.0, 0.3692], ["N", 0.1667, 0.1667, 0.3692], ["N", 0.3333, 0.5, 0.3692], ["N", 0.5, 0.8333, 0.3692], ["N", 0.5, 0.3333, 0.3692], ["N", 0.6667, 0.6667, 0.3692], ["N", 0.8333, 1.0, 0.3692], ["N", 0.6667, 0.1667, 0.3692], ["N", 0.8333, 0.5, 0.3692], ["N", 0.0, 0.8333, 0.3692], ["N", 1.0, 0.3333, 0.3692], ["H", 0.3333, 1.0, 0.3471], ["H", 0.1667, 0.1667, 0.3471], ["H", 0.3333, 0.5, 0.3471], ["H", 0.5, 0.8333, 0.3471], ["H", 0.6667, 0.6667, 0.3471], ["H", 0.6667, 0.1667, 0.3471], ["H", 0.8333, 0.5, 0.3471], ["H", 0.0, 0.8333, 0.3471], ["H", 1.0, 0.3333, 0.3471], ["Ga", 0.9997, 0.4978, 0.9995], ["Ga", 0.1648, 0.8317, 0.0017], ["Ga", 0.999, 0.0012, 0.0016], ["Ga", 0.1648, 0.336, 0.0022], ["Ga", 0.3344, 0.6705, 0.0004], ["Ga", 0.3301, 0.1678, 0.9972], ["Ga", 0.5011, 0.4982, 0.9983], ["Ga", 0.6626, 0.8292, 0.0011], ["Ga", 0.5011, 0.9997, 0.0007], ["Ga", 0.6618, 0.3299, 0.9983], ["Ga", 0.8315, 0.667, 0.0009], ["Ga", 0.834, 0.1709, 0.9995], ["N", 0.1645, 0.6645, 0.0145], ["N", 0.3331, 0.001, 0.0126], ["N", 0.1657, 0.1681, 0.0145], ["N", 0.3352, 0.5028, 0.0131], ["N", 0.4995, 0.8342, 0.015], ["N", 0.4973, 0.3298, 0.0132], ["N", 0.6661, 0.6651, 0.0149], ["N", 0.8305, 0.0008, 0.013], ["N", 0.6666, 0.1671, 0.0141], ["N", 0.8314, 0.4979, 0.0122], ["N", 0.9987, 0.8339, 0.0148], ["N", 0.9978, 0.3342, 0.015], ["Ga", 0.1663, 0.6659, 0.0564], ["Ga", 0.3338, 0.0012, 0.0556], ["Ga", 0.1674, 0.1669, 0.0563], ["Ga", 0.3346, 0.5009, 0.0558], ["Ga", 0.4999, 0.8336, 0.0567], ["Ga", 0.4996, 0.3326, 0.0553], ["Ga", 0.6662, 0.666, 0.0564], ["Ga", 0.8327, 0.0005, 0.0559], ["Ga", 0.6669, 0.1671, 0.056], ["Ga", 0.8328, 0.4991, 0.0554], ["Ga", 0.9995, 0.8332, 0.0567], ["Ga", 0.9994, 0.3334, 0.0567], ["N", 0.0, 0.5, 0.0702], ["N", 0.1667, 0.8333, 0.0702], ["N", 0.0, 0.0, 0.0702], ["N", 0.1667, 0.3333, 0.0702], ["N", 0.3333, 0.6667, 0.0702], ["N", 0.3333, 0.1667, 0.0702], ["N", 0.5, 0.5, 0.0702], ["N", 0.6667, 0.8333, 0.0702], ["N", 0.5, 0.0, 0.0702], ["N", 0.6667, 0.3333, 0.0702], ["N", 0.8333, 0.6667, 0.0702], ["N", 0.8333, 0.1667, 0.0702], ["Ga", 0.0, 0.5, 0.1126], ["Ga", 0.1667, 0.8333, 0.1126], ["Ga", 0.0, 0.0, 0.1126], ["Ga", 0.1667, 0.3333, 0.1126], ["Ga", 0.3333, 0.6667, 0.1126], ["Ga", 0.3333, 0.1667, 0.1126], ["Ga", 0.5, 0.5, 0.1126], ["Ga", 0.6667, 0.8333, 0.1126], ["Ga", 0.5, 0.0, 0.1126], ["Ga", 0.6667, 0.3333, 0.1126], ["Ga", 0.8333, 0.6667, 0.1126], ["Ga", 0.8333, 0.1667, 0.1126], ["N", 0.1667, 0.6667, 0.1265], ["N", 0.3333, 1.0, 0.1265], ["N", 0.1667, 0.1667, 0.1265], ["N", 0.3333, 0.5, 0.1265], ["N", 0.5, 0.8333, 0.1265], ["N", 0.5, 0.3333, 0.1265], ["N", 0.6667, 0.6667, 0.1265], ["N", 0.8333, 1.0, 0.1265], ["N", 0.6667, 0.1667, 0.1265], ["N", 0.8333, 0.5, 0.1265], ["N", 0.0, 0.8333, 0.1265], ["N", 1.0, 0.3333, 0.1265], ["Ga", 0.1667, 0.6667, 0.1689], ["Ga", 0.3333, 1.0, 0.1689], ["Ga", 0.1667, 0.1667, 0.1689], ["Ga", 0.3333, 0.5, 0.1689], ["Ga", 0.5, 0.8333, 0.1689], ["Ga", 0.5, 0.3333, 0.1689], ["Ga", 0.6667, 0.6667, 0.1689], ["Ga", 0.8333, 1.0, 0.1689], ["Ga", 0.6667, 0.1667, 0.1689], ["Ga", 0.8333, 0.5, 0.1689], ["Ga", 0.0, 0.8333, 0.1689], ["Ga", 1.0, 0.3333, 0.1689], ["N", 0.0, 0.5, 0.1828], ["N", 0.1667, 0.8333, 0.1828], ["N", 0.0, 0.0, 0.1828], ["N", 0.1667, 0.3333, 0.1828], ["N", 0.3333, 0.6667, 0.1828], ["N", 0.3333, 0.1667, 0.1828], ["N", 0.5, 0.5, 0.1828], ["N", 0.6667, 0.8333, 0.1828], ["N", 0.5, 0.0, 0.1828], ["N", 0.6667, 0.3333, 0.1828], ["N", 0.8333, 0.6667, 0.1828], ["N", 0.8333, 0.1667, 0.1828], ["Ga", 0.0, 0.5, 0.2253], ["Ga", 0.1667, 0.8333, 0.2253], ["Ga", 0.0, 0.0, 0.2253], ["Ga", 0.1667, 0.3333, 0.2253], ["Ga", 0.3333, 0.6667, 0.2253], ["Ga", 0.3333, 0.1667, 0.2253], ["Ga", 0.5, 0.5, 0.2253], ["Ga", 0.6667, 0.8333, 0.2253], ["Ga", 0.5, 0.0, 0.2253], ["Ga", 0.6667, 0.3333, 0.2253], ["Ga", 0.8333, 0.6667, 0.2253], ["Ga", 0.8333, 0.1667, 0.2253], ["N", 0.1667, 0.6667, 0.2391], ["N", 0.3333, 1.0, 0.2391], ["N", 0.1667, 0.1667, 0.2391], ["N", 0.3333, 0.5, 0.2391], ["N", 0.5, 0.8333, 0.2391], ["N", 0.5, 0.3333, 0.2391], ["N", 0.6667, 0.6667, 0.2391], ["N", 0.8333, 1.0, 0.2391], ["N", 0.6667, 0.1667, 0.2391], ["N", 0.8333, 0.5, 0.2391], ["N", 0.0, 0.8333, 0.2391], ["N", 1.0, 0.3333, 0.2391], ["H", 0.3333, 1.0, 0.2613], ["H", 0.1667, 0.1667, 0.2613], ["H", 0.3333, 0.5, 0.2613], ["H", 0.5, 0.8333, 0.2613], ["H", 0.6667, 0.6667, 0.2613], ["H", 0.6667, 0.1667, 0.2613], ["H", 0.8333, 0.5, 0.2613], ["H", 0.0, 0.8333, 0.2613], ["H", 1.0, 0.3333, 0.2613], ["O", 0.1649, 0.8316, 0.6477], ["Ta", 0.5921, 0.8643, 0.7212], ["O", 0.5287, 0.1181, 0.9054], ["O", 0.2874, 0.1405, 0.8006], ["O", 0.4715, 0.7368, 0.8042], ["O", 0.8166, 0.3458, 0.8364], ["O", 0.9009, 0.7437, 0.8595], ["O", 0.063, 0.8923, 0.7058], ["O", 0.3055, 0.0047, 0.6951], ["O", 0.3214, 0.4357, 0.8029], ["O", 0.0138, 0.1157, 0.788], ["O", 0.0229, 0.547, 0.7539], ["O", 0.8577, 0.9846, 0.8699], ["Ga", 0.5136, 0.8293, 0.9398], ["O", 0.7917, 0.7971, 0.6934], ["Ta", 0.5744, 0.8444, 0.8362], ["O", 0.4287, 0.1257, 0.7465], ["O", 0.1412, 0.3271, 0.6458], ["Ga", 0.2285, 0.9788, 0.7317], ["O", 0.712, 0.997, 0.6909], ["O", 0.1374, 0.317, 0.9626], ["Ta", 0.0104, 0.3269, 0.9318], ["O", 0.6698, 0.9833, 0.9202], ["O", 0.5321, 0.9971, 0.9608], ["Ga", 0.643, 0.3118, 0.8304], ["Ga", 0.8299, 0.4949, 0.6631], ["Ga", 0.7115, 0.1519, 0.6698], ["O", 0.2776, 0.5227, 0.8591], ["O", 0.7113, 0.3226, 0.6475], ["O", 0.4394, 0.4236, 0.7553], ["O", 0.1916, 0.1193, 0.7452], ["Ga", 0.1672, 0.6683, 0.9439], ["Ga", 0.6588, 0.6519, 0.944], ["O", 0.8457, 0.2049, 0.9596], ["Ga", 0.77, 0.7918, 0.769], ["O", 0.029, 0.4957, 0.9592], ["O", 0.6023, 0.1864, 0.6958], ["Ta", 0.4128, 0.2542, 0.7718], ["O", 0.5947, 0.7396, 0.7503], ["Ga", 0.8541, 0.9724, 0.6724], ["O", 0.5681, 0.3072, 0.7928], ["Ga", 0.0013, 0.6894, 0.772], ["O", 0.0419, 0.3032, 0.7464], ["Ga", 0.2376, 0.7013, 0.7349], ["O", 0.4779, 0.1597, 0.8446], ["O", 0.851, 0.9534, 0.7443], ["Ta", 0.768, 0.6625, 0.8282], ["Ga", 0.0923, 0.7949, 0.8787], ["O", 0.3043, 0.1637, 0.9581], ["Ga", 0.8962, 0.7365, 0.7119], ["O", 0.8337, 0.6927, 0.9607], ["Ga", 0.8448, 0.8273, 0.8886], ["O", 0.4892, 0.5291, 0.6487], ["O", 0.6934, 0.7088, 0.9074], ["Ga", 0.9757, 0.5101, 0.8312], ["O", 0.5252, 0.495, 0.9599], ["O", 0.8618, 0.1598, 0.6493], ["O", 0.1316, 0.4901, 0.91], ["O", 0.6282, 0.0147, 0.7451], ["Ga", 0.1532, 0.9715, 0.6698], ["O", 0.0052, 0.1316, 0.699], ["O", 0.2845, 0.2766, 0.8533], ["O", 0.5264, 0.6907, 0.6918], ["Ta", 0.4471, 0.5789, 0.7793], ["Ga", 0.1066, 0.451, 0.772], ["O", 0.9227, 0.6265, 0.8079], ["Ga", 0.1634, 0.6795, 0.6652], ["O", 0.9095, 0.3416, 0.6927], ["O", 0.0616, 0.2019, 0.9156], ["O", 0.3222, 0.1385, 0.6494], ["O", 0.2261, 0.4392, 0.6965], ["O", 0.2868, 0.5897, 0.7583], ["Ga", 0.8908, 0.4401, 0.7245], ["O", 0.6634, 0.4829, 0.8404], ["O", 0.8342, 0.2441, 0.9069], ["Ta", 0.6556, 0.1544, 0.9355], ["O", 0.189, 0.7497, 0.9076], ["Ga", 0.4584, 0.0156, 0.8715], ["O", 0.1273, 0.7977, 0.9622], ["O", 0.845, 0.5533, 0.701], ["O", 0.0099, 0.998, 0.9611], ["O", 0.1294, 0.6396, 0.7024], ["Ta", 0.9326, 0.0415, 0.8266], ["Ga", 0.1979, 0.3772, 0.8348], ["Ta", 0.0552, 0.3043, 0.6816], ["O", 0.0199, 0.2245, 0.8386], ["O", 0.3353, 0.7126, 0.9614], ["O", 0.7358, 0.978, 0.8158], ["Ga", 0.1556, 0.1696, 0.9453], ["O", 0.7496, 0.329, 0.7475], ["Ga", 0.6577, 0.6812, 0.6657], ["O", 0.1812, 0.8203, 0.7552], ["Ta", 0.2752, 0.1178, 0.8417], ["O", 0.077, 0.0054, 0.8389], ["O", 0.8679, 0.845, 0.8038], ["Ta", 0.0205, 0.1213, 0.7482], ["Ta", 0.2684, 0.6496, 0.8831], ["O", 0.871, 0.712, 0.7513], ["O", 0.7787, 0.6187, 0.647], ["O", 0.0116, 0.9906, 0.6502], ["Ga", 0.3698, 0.563, 0.6733], ["O", 0.6525, 0.2897, 0.9591], ["O", 0.0114, 0.862, 0.907], ["Ga", 0.4489, 0.1112, 0.6715], ["O", 0.0957, 0.4666, 0.8104], ["O", 0.6276, 0.7892, 0.9623], ["Ga", 0.6105, 0.1644, 0.7363], ["O", 0.6504, 0.7344, 0.8469], ["O", 0.5336, 0.0365, 0.6482], ["Ga", 0.7689, 0.0707, 0.8873], ["O", 0.4185, 0.7158, 0.9083], ["O", 0.0938, 0.6415, 0.8588], ["O", 0.2592, 0.9656, 0.8682], ["O", 0.7163, 0.8445, 0.6444], ["O", 0.6294, 0.0234, 0.8601], ["O", 0.3984, 0.819, 0.8571], ["O", 0.6349, 0.6224, 0.793], ["Ga", 0.9992, 0.8377, 0.9462], ["O", 0.4087, 0.8197, 0.718], ["O", 0.0019, 0.5369, 0.6466], ["O", 0.3032, 0.6529, 0.6486]]}, "definitions": "The barrier for holes is the channel's valence edge less the insulator's, and that for electrons is the insulator's conduction edge less the channel's. By our own rule, the glass's valence edge passes over one filled level for every 20 anions, which in oxides usually puts it 0.2 to 0.7 eV under the highest, and with nitrogen can put it further. Its conduction edge passes over up to as many empty levels that are spread over fewer than ten atoms.", "notes_on_the_results": {"known_limit": "Against 12 measured cases on GaN and SiC, ten of this method's conduction edges were within about 0.8 eV, as often high as low. MgO's was about 3 eV too low, and that of an oxide of Al and Ti 1.5 eV too high. So a change in the barrier for electrons between insulators was no better than predicting none. "}, "run_times": ["r²SCAN and HSE06 on the channel's crystal (4 atoms): 11 s on 16 vCPUs (Intel Xeon).", "melt, quench and vibrations of the glass with PET-MAD, 6 runs (112 atoms): 1,640 to 2,777 s each on 4 vCPUs (AMD EPYC).", "r²SCAN relaxation of the glass in the DFT code, 6 runs (112 atoms): 153 to 510 s each on 16 vCPUs (AMD EPYC, Intel Xeon).", "levels of the glass in the DFT code, once with HSE06 and twice with dielectric-dependent PBE0, 6 runs (112 atoms): 334 to 880 s each on 16 vCPUs (AMD EPYC, Intel Xeon).", "melt and quench of the insulator on the channel with PET-MAD, 10 runs (289 atoms): 1,078 to 2,201 s each on 16 vCPUs (AMD EPYC).", "r²SCAN relaxation of the stack in the DFT code, 10 runs (379 atoms): 323 to 962 s each on 16 vCPUs (AMD EPYC, Intel Xeon)."]}